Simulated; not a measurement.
{"formula": "Ta4SiC2", "space_group": "Cmcm", "property": "Bader charges", "method": {"name": "r²SCAN, with Bader's analysis of the density", "program": "our DFT code", "known_error": "In our tests on over 100 crystals, our DFT code's and VASP's mean charges of an element differed by 0.01 e in the median, and by about 0.3 e at most, in perchlorates, where our DFT code's match a calculation with all the electrons."}, "notes": ["Sites are numbered by element in the order of the structure's list, and are given only where an element's atoms differ by 0.05 e or more.", "A Bader charge is not an oxidation state: in a salt it's usually smaller, and in an alloy it also counts how the atoms share the space.", "Our own script averages the atoms' charges, and gives any maximum of the density on a bond between two like atoms of a non-metal or metalloid to those atoms.", "Electrons between the atoms, as in an electride, count as an atom's unless the density has a maximum there.", "The values leave out spin–orbit coupling."], "structure": {"cell": {"a": 3.283, "b": 10.399, "c": 11.01}, "sites": [["Ta", "4a", 0, 0, 0], ["Ta", "4c", 0, 0.4236, 0.25], ["Ta", "8f", 0, 0.2681, 0.6107], ["Si", "4c", 0, 0.1063, 0.25], ["C", "8f", 0, 0.363, 0.0622]], "relaxed_in": "r²SCAN", "starting_structure": "a calculated one from the Alexandria database"}, "values": {"mean_charges_e": {"Ta": 1.34, "Si": -1.35, "C": -2.01}, "charges_of_unlike_sites_e": {"Ta1": 1.58, "Ta2": 1.1, "Ta3": 1.34}, "mean_basin_volumes_Å3": {"Ta": 13.3, "Si": 17.8, "C": 11.4}}, "ground_state": {"method": "r²SCAN", "program": "our DFT code", "energy_above_hull_meV_per_atom": 65, "magnetic_order": "none"}, "run_times": {"this_property": ["Our DFT code, r²SCAN single point with Bader charges (14 atoms, 450 k-points): 16 s on 16 vCPUs (AMD EPYC)."]}}